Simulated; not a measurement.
{"material": "amorphous HfO₂ on Si₃Ge", "family": "amorphous insulators on silicon, germanium and other cubic channels", "design": {"channel": "Si3Ge", "host": "Hf", "guest": null, "share": 0.5, "nitrogen": 0}, "what": "one periodic stack of amorphous HfO₂ and Si₃Ge(001), with two interfaces", "formula": "Hf38Ge24O92Si64", "method": "A stack is periodic, with two abrupt interfaces on Si₃Ge(001), and has no native oxide, interlayer, hydrogen or fixed charge. The insulator has just enough extra anions to take the electrons of the faces' cut bonds. The channel is an unstrained, ordered cell of eight atoms, and not a random alloy. The insulator was melted and quenched between the faces by the learned potential PET-MAD, with every mass set to 25 u, under restraints that keep the channel whole, its back bonds free of anions, the anions apart and the film unpolarised. Then r²SCAN relaxed it for up to about eight steps at one k-point, with the channel's inner planes held, and lined up the two sides by the potentials at their atoms. The insulator's edges are medians over 6 cells of the glass alone, which PET-MAD quenched and r²SCAN relaxed. They are from PBE0 with 1/ε∞ of exact exchange, in one snapshot of PET-MAD's zero-point and 300 K vibrations. The channel's edges are HSE06's at r²SCAN's lattice, with the valence edge raised as spin–orbit coupling raises r²SCAN's. The code is our DFT code, but for the channel's lattice and spin–orbit shift and the glass's ε∞, which are VASP's.", "check_against_measurements": {"summary": "This method failed its check, against internal photoemission from one group on 12 channels and photoemission from seven groups on silicon. Between channels, a change in the insulator's conduction edge over the channel's valence edge was 0.68 eV off (root mean square), where 0.5 was allowed and predicting no change gives 0.70. A change of insulator was 0.69 eV off for electrons, against 0.64, and 0.87 for holes, against 0.92. Without silica, both were about twice as far off as predicting no change. Against internal photoemission, the conduction edges of insulators other than silica lay 0.5 eV too low on silicon, on average, and 0.5 eV too high on germanium. Barriers for holes were 0.7 eV too high on average, and Al₂O₃'s and HfO₂'s on silicon 0.9 to 2.3 eV too high. Nine of the alloy channels weren't compared, SiGe among them. The channel's gap, which the barrier for electrons subtracts, is unchecked, as are the density, the permittivity and the bonds.", "properties": {}}, "caveats": ["The potential feels no long-range field, and it sets where the ions near the interface end up, and so the interface's dipole. Melting eight pairs again in r²SCAN moved their mean barriers by up to 0.7 eV, and the standard errors leave that out.", "A stack has a gap if r²SCAN gives it over 0.3 eV at its one k-point. The others are averaged in, and the mean is unsound if they are the majority.", "By our own rule, a cell is partly crystallised if its cations' strongest Bragg peak is over half a perfect crystal's. Glassy ones have 0.15 to 0.4 of it, and some lie between.", "The hybrid's gaps of these glasses can miss those of real films by about 2 eV either way. Silica's is 9.9 eV against a measured 8.9 (Afanas'ev and Stesmans, 2000)."], "against_photoemission": "This very pair wasn't compared. In the check's HfO₂ on Si, the insulator's conduction edge over the channel's valence edge is 0.65 eV below the median of 3 series of measurements (whose values span 0.1 eV), and the barrier for holes is 1.12 eV above the median of 6 series of measurements (whose values span 0.6 eV). This design may miss by another amount.", "this_stack": {"electron_barrier_ev": 1.309, "hole_barrier_ev": 4.008, "r2scan_gap_at_one_k_point_ev": 1.172}, "mean_of_all_stacks": {"electron_barrier_ev": 1.704, "hole_barrier_ev": 3.613, "percent_with_a_gap": 100.0}, "partly_crystallised": false, "strongest_bragg_peak_of_the_cations": 0.206, "mean_atom_of_the_channel_faces": {"bonds_to_insulator_anions": 2.062, "bonds_to_insulator_cations": 0.0, "bonds_along_the_face": 0.0, "share_with_under_four_bonds": 0.062}, "largest_force_left_ev_angstrom": 0.091, "quench_ps": 13.8, "structure_from_learned_potential": {"lattice_angstrom": [[10.99, 0.0, 0.0], [0.0, 10.99, 0.0], [0.0, 0.0, 30.085]], "sites_fractional": [["Si", 0.0338, 0.0319, 0.4537], ["Si", 0.2363, 0.2381, 0.4556], ["Si", 0.014, 0.5203, 0.4592], ["Si", 0.2177, 0.7312, 0.456], ["Si", 0.5162, 0.0318, 0.4607], ["Si", 0.7275, 0.2348, 0.4647], ["Si", 0.53, 0.5373, 0.4566], ["Si", 0.7491, 0.733, 0.4624], ["Ge", 0.1205, 0.3776, 0.4129], ["Si", 0.3816, 0.1334, 0.4114], ["Ge", 0.1236, 0.8772, 0.4088], ["Si", 0.3782, 0.6368, 0.4137], ["Ge", 0.6264, 0.3766, 0.4152], ["Si", 0.8759, 0.1358, 0.4157], ["Ge", 0.6267, 0.8769, 0.4186], ["Si", 0.8781, 0.6279, 0.4121], ["Si", 0.9974, 0.2525, 0.3663], ["Ge", 0.2573, 0.0035, 0.3651], ["Si", 0.9974, 0.751, 0.3646], ["Ge", 0.2547, 0.5023, 0.3671], ["Si", 0.5021, 0.2559, 0.3657], ["Ge", 0.7536, 0.0017, 0.3688], ["Si", 0.5032, 0.7567, 0.3673], ["Ge", 0.7529, 0.5011, 0.3664], ["Si", 0.1236, 0.1264, 0.3196], ["Si", 0.3764, 0.3736, 0.3196], ["Si", 0.1236, 0.6264, 0.3196], ["Si", 0.3764, 0.8736, 0.3196], ["Si", 0.6236, 0.1264, 0.3196], ["Si", 0.8764, 0.3736, 0.3196], ["Si", 0.6236, 0.6264, 0.3196], ["Si", 0.8764, 0.8736, 0.3196], ["Si", 0.9986, 0.0014, 0.275], ["Si", 0.2514, 0.2486, 0.275], ["Si", 0.9986, 0.5014, 0.275], ["Si", 0.2514, 0.7486, 0.275], ["Si", 0.4986, 0.0014, 0.275], ["Si", 0.7514, 0.2486, 0.275], ["Si", 0.4986, 0.5014, 0.275], ["Si", 0.7514, 0.7486, 0.275], ["Ge", 0.1236, 0.3736, 0.2293], ["Si", 0.3764, 0.1264, 0.2293], ["Ge", 0.1236, 0.8736, 0.2293], ["Si", 0.3764, 0.6264, 0.2293], ["Ge", 0.6236, 0.3736, 0.2293], ["Si", 0.8764, 0.1264, 0.2293], ["Ge", 0.6236, 0.8736, 0.2293], ["Si", 0.8764, 0.6264, 0.2293], ["Si", 0.9986, 0.2486, 0.1827], ["Ge", 0.2514, 0.0014, 0.1827], ["Si", 0.9986, 0.7486, 0.1827], ["Ge", 0.2514, 0.5014, 0.1827], ["Si", 0.4986, 0.2486, 0.1827], ["Ge", 0.7514, 0.0014, 0.1827], ["Si", 0.4986, 0.7486, 0.1827], ["Ge", 0.7514, 0.5014, 0.1827], ["Si", 0.1236, 0.1264, 0.137], ["Si", 0.3764, 0.3736, 0.137], ["Si", 0.1236, 0.6264, 0.137], ["Si", 0.3764, 0.8736, 0.137], ["Si", 0.6236, 0.1264, 0.137], ["Si", 0.8764, 0.3736, 0.137], ["Si", 0.6236, 0.6264, 0.137], ["Si", 0.8764, 0.8736, 0.137], ["Si", 0.0009, 0.9968, 0.0906], ["Si", 0.2549, 0.2453, 0.093], ["Si", 0.0055, 0.4999, 0.091], ["Si", 0.2525, 0.7478, 0.0906], ["Si", 0.498, 0.0026, 0.0941], ["Si", 0.7497, 0.245, 0.0905], ["Si", 0.5022, 0.4953, 0.0893], ["Si", 0.7612, 0.7426, 0.0906], ["Ge", 0.1327, 0.37, 0.0461], ["Si", 0.3928, 0.1407, 0.0471], ["Ge", 0.1044, 0.8514, 0.0427], ["Si", 0.3884, 0.6288, 0.0438], ["Ge", 0.6114, 0.3518, 0.0411], ["Si", 0.8744, 0.1207, 0.0442], ["Ge", 0.6209, 0.8646, 0.052], ["Si", 0.8965, 0.6269, 0.0413], ["Si", 0.9983, 0.2527, 0.002], ["Ge", 0.28, 0.9712, 0.0215], ["Si", 0.0087, 0.6759, 0.9728], ["Ge", 0.2514, 0.5151, 0.9965], ["Si", 0.5575, 0.2272, 0.974], ["Ge", 0.7143, 0.005, 0.0014], ["Si", 0.4901, 0.776, 0.9995], ["Ge", 0.7725, 0.4724, 0.0072], ["O", 0.9888, 0.2819, 0.6765], ["Hf", 0.5321, 0.1189, 0.8196], ["Hf", 0.2407, 0.622, 0.7051], ["O", 0.1317, 0.4799, 0.6743], ["O", 0.7495, 0.5508, 0.5797], ["O", 0.6282, 0.864, 0.7755], ["O", 0.0441, 0.9334, 0.676], ["O", 0.9156, 0.0313, 0.8792], ["O", 0.1233, 0.6203, 0.4688], ["O", 0.9719, 0.8011, 0.9482], ["O", 0.5136, 0.5599, 0.7816], ["O", 0.1576, 0.6397, 0.9714], ["O", 0.608, 0.0044, 0.8663], ["O", 0.0623, 0.3824, 0.8887], ["O", 0.9725, 0.7808, 0.8219], ["O", 0.3811, 0.7597, 0.7245], ["O", 0.4338, 0.2584, 0.9468], ["O", 0.8168, 0.7715, 0.5075], ["Hf", 0.2844, 0.889, 0.8711], ["O", 0.1453, 0.7217, 0.6551], ["Hf", 0.8502, 0.408, 0.5564], ["O", 0.3096, 0.0458, 0.5815], ["O", 0.8522, 0.9274, 0.5837], ["O", 0.9479, 0.2629, 0.815], ["Hf", 0.7202, 0.9743, 0.7281], ["O", 0.6422, 0.6274, 0.4806], ["Hf", 0.3627, 0.4057, 0.5475], ["Hf", 0.3479, 0.8839, 0.5459], ["Hf", 0.0473, 0.158, 0.8963], ["O", 0.4483, 0.3689, 0.7265], ["O", 0.9899, 0.963, 0.4974], ["O", 0.3499, 0.0643, 0.6691], ["O", 0.4048, 0.1067, 0.7658], ["Hf", 0.9654, 0.845, 0.545], ["Hf", 0.3425, 0.2035, 0.7142], ["O", 0.174, 0.9211, 0.8083], ["O", 0.9039, 0.3631, 0.9858], ["Hf", 0.7448, 0.6239, 0.6474], ["O", 0.8183, 0.5706, 0.7096], ["O", 0.795, 0.8198, 0.8724], ["O", 0.2649, 0.5598, 0.767], ["Hf", 0.8768, 0.4218, 0.9164], ["O", 0.1629, 0.1974, 0.8453], ["O", 0.434, 0.8479, 0.8993], ["O", 0.7005, 0.1971, 0.8396], ["Hf", 0.7873, 0.7784, 0.8058], ["O", 0.9848, 0.5739, 0.9306], ["O", 0.8538, 0.8492, 0.744], ["Hf", 0.9821, 0.8594, 0.8858], ["O", 0.4532, 0.2838, 0.8342], ["O", 0.783, 0.2967, 0.6053], ["O", 0.2796, 0.4423, 0.8505], ["O", 0.6729, 0.3909, 0.7908], ["Hf", 0.4615, 0.4151, 0.6492], ["O", 0.4384, 0.2893, 0.5878], ["Hf", 0.0171, 0.1054, 0.6988], ["O", 0.155, 0.7412, 0.879], ["O", 0.664, 0.2337, 0.9368], ["Hf", 0.614, 0.837, 0.9009], ["O", 0.1395, 0.1301, 0.4687], ["Hf", 0.6637, 0.5005, 0.7356], ["Hf", 0.4055, 0.3706, 0.8953], ["Hf", 0.7938, 0.2416, 0.7836], ["O", 0.0884, 0.558, 0.8324], ["O", 0.2449, 0.2999, 0.7719], ["O", 0.812, 0.4884, 0.8617], ["Hf", 0.1502, 0.5497, 0.8973], ["O", 0.65, 0.1142, 0.7632], ["O", 0.2877, 0.4741, 0.9374], ["Hf", 0.2044, 0.9545, 0.631], ["O", 0.6201, 0.7379, 0.6129], ["O", 0.7222, 0.9671, 0.9423], ["O", 0.6429, 0.4455, 0.6646], ["O", 0.4752, 0.7592, 0.5415], ["Hf", 0.4842, 0.7412, 0.7845], ["O", 0.2909, 0.3051, 0.5], ["Hf", 0.0904, 0.5885, 0.6081], ["O", 0.5331, 0.482, 0.8854], ["Hf", 0.9575, 0.4507, 0.7032], ["O", 0.5943, 0.9079, 0.682], ["O", 0.1321, 0.891, 0.5773], ["O", 0.9515, 0.4696, 0.5039], ["O", 0.3596, 0.8407, 0.6217], ["O", 0.7449, 0.5051, 0.9511], ["O", 0.3677, 0.0384, 0.8437], ["Hf", 0.4473, 0.1191, 0.615], ["O", 0.6074, 0.6545, 0.6975], ["Hf", 0.0953, 0.3699, 0.8169], ["O", 0.477, 0.5033, 0.5069], ["O", 0.7442, 0.6165, 0.7854], ["Hf", 0.7222, 0.2543, 0.6623], ["O", 0.3797, 0.8739, 0.9897], ["O", 0.1711, 0.115, 0.7318], ["O", 0.1351, 0.9825, 0.8981], ["Hf", 0.481, 0.7665, 0.6668], ["O", 0.4845, 0.515, 0.5908], ["O", 0.7882, 0.3393, 0.7194], ["Hf", 0.7473, 0.1122, 0.8972], ["O", 0.017, 0.6747, 0.5612], ["O", 0.7667, 0.0685, 0.6658], ["Hf", 0.9718, 0.7713, 0.6918], ["Hf", 0.143, 0.7166, 0.8049], ["O", 0.5724, 0.0927, 0.996], ["O", 0.0721, 0.1883, 0.9613], ["Hf", 0.3763, 0.4212, 0.7878], ["Hf", 0.236, 0.0883, 0.7993], ["O", 0.5803, 0.0205, 0.5932], ["O", 0.5406, 0.2285, 0.6628], ["O", 0.8782, 0.1032, 0.7421], ["O", 0.2266, 0.4566, 0.5872], ["O", 0.8816, 0.2397, 0.9061], ["O", 0.1204, 0.1321, 0.6364], ["O", 0.0034, 0.4134, 0.5963], ["O", 0.9417, 0.6054, 0.6495], ["O", 0.2465, 0.7988, 0.5022], ["O", 0.0187, 0.4361, 0.7605], ["O", 0.8112, 0.7954, 0.6594], ["Hf", 0.1323, 0.3159, 0.6323], ["Hf", 0.6541, 0.5265, 0.8393], ["O", 0.6226, 0.1311, 0.4749], ["O", 0.3346, 0.7601, 0.8193], ["O", 0.3836, 0.5779, 0.6668], ["O", 0.5793, 0.747, 0.9583], ["O", 0.7691, 0.3007, 0.5103], ["O", 0.4379, 0.987, 0.5028], ["Hf", 0.7112, 0.9271, 0.6223], ["Hf", 0.5824, 0.6281, 0.5538], ["O", 0.6021, 0.716, 0.8438], ["O", 0.3018, 0.3103, 0.6589], ["O", 0.0878, 0.7055, 0.7396]]}, "structure_after_r2scan": {"lattice_angstrom": [[10.99, 0.0, 0.0], [0.0, 10.99, 0.0], [0.0, 0.0, 30.085]], "sites_fractional": [["Si", 0.0262, 0.0284, 0.4541], ["Si", 0.2274, 0.2321, 0.4552], ["Si", 0.0142, 0.5227, 0.4603], ["Si", 0.2208, 0.7303, 0.4605], ["Si", 0.5165, 0.0351, 0.4575], ["Si", 0.7263, 0.2349, 0.4621], ["Si", 0.5207, 0.5297, 0.4535], ["Si", 0.7373, 0.7271, 0.4596], ["Ge", 0.1163, 0.3769, 0.4135], ["Si", 0.3771, 0.1339, 0.411], ["Ge", 0.1237, 0.8744, 0.4119], ["Si", 0.3732, 0.6372, 0.4135], ["Ge", 0.6224, 0.3733, 0.4135], ["Si", 0.8749, 0.1356, 0.4149], ["Ge", 0.6217, 0.8755, 0.4175], ["Si", 0.8786, 0.629, 0.4128], ["Si", 0.9962, 0.2519, 0.3655], ["Ge", 0.2548, 0.0007, 0.3655], ["Si", 0.9987, 0.7513, 0.3651], ["Ge", 0.2519, 0.5011, 0.3669], ["Si", 0.4988, 0.2529, 0.3645], ["Ge", 0.7526, 0.001, 0.368], ["Si", 0.5004, 0.7548, 0.3664], ["Ge", 0.7532, 0.5013, 0.3662], ["Si", 0.1236, 0.1264, 0.3196], ["Si", 0.3764, 0.3736, 0.3196], ["Si", 0.1236, 0.6264, 0.3196], ["Si", 0.3764, 0.8736, 0.3196], ["Si", 0.6236, 0.1264, 0.3196], ["Si", 0.8764, 0.3736, 0.3196], ["Si", 0.6236, 0.6264, 0.3196], ["Si", 0.8764, 0.8736, 0.3196], ["Si", 0.9986, 0.0014, 0.275], ["Si", 0.2514, 0.2486, 0.275], ["Si", 0.9986, 0.5014, 0.275], ["Si", 0.2514, 0.7486, 0.275], ["Si", 0.4986, 0.0014, 0.275], ["Si", 0.7514, 0.2486, 0.275], ["Si", 0.4986, 0.5014, 0.275], ["Si", 0.7514, 0.7486, 0.275], ["Ge", 0.1236, 0.3736, 0.2293], ["Si", 0.3764, 0.1264, 0.2293], ["Ge", 0.1236, 0.8736, 0.2293], ["Si", 0.3764, 0.6264, 0.2293], ["Ge", 0.6236, 0.3736, 0.2293], ["Si", 0.8764, 0.1264, 0.2293], ["Ge", 0.6236, 0.8736, 0.2293], ["Si", 0.8764, 0.6264, 0.2293], ["Si", 0.9986, 0.2486, 0.1827], ["Ge", 0.2514, 0.0014, 0.1827], ["Si", 0.9986, 0.7486, 0.1827], ["Ge", 0.2514, 0.5014, 0.1827], ["Si", 0.4986, 0.2486, 0.1827], ["Ge", 0.7514, 0.0014, 0.1827], ["Si", 0.4986, 0.7486, 0.1827], ["Ge", 0.7514, 0.5014, 0.1827], ["Si", 0.1236, 0.1264, 0.137], ["Si", 0.3764, 0.3736, 0.137], ["Si", 0.1236, 0.6264, 0.137], ["Si", 0.3764, 0.8736, 0.137], ["Si", 0.6236, 0.1264, 0.137], ["Si", 0.8764, 0.3736, 0.137], ["Si", 0.6236, 0.6264, 0.137], ["Si", 0.8764, 0.8736, 0.137], ["Si", 0.0015, 0.995, 0.091], ["Si", 0.2533, 0.2458, 0.0937], ["Si", 0.0053, 0.4999, 0.091], ["Si", 0.25, 0.7488, 0.0903], ["Si", 0.497, 0.0039, 0.0941], ["Si", 0.7485, 0.2441, 0.0906], ["Si", 0.5001, 0.4947, 0.0892], ["Si", 0.761, 0.7435, 0.0908], ["Ge", 0.1298, 0.3684, 0.0456], ["Si", 0.3903, 0.1436, 0.0477], ["Ge", 0.1018, 0.8516, 0.0413], ["Si", 0.384, 0.6276, 0.0437], ["Ge", 0.6085, 0.3506, 0.0415], ["Si", 0.8729, 0.1173, 0.0448], ["Ge", 0.6206, 0.8653, 0.0524], ["Si", 0.8936, 0.626, 0.0416], ["Si", 0.9917, 0.252, 0.0028], ["Ge", 0.279, 0.9729, 0.0245], ["Si", 0.9993, 0.6721, 0.9737], ["Ge", 0.2429, 0.5167, 0.9971], ["Si", 0.5574, 0.2306, 0.9753], ["Ge", 0.7119, 0.0049, 0.0012], ["Si", 0.4861, 0.7768, 0.0014], ["Ge", 0.7681, 0.4724, 0.0087], ["O", 0.9799, 0.2841, 0.678], ["Hf", 0.5162, 0.1141, 0.8195], ["Hf", 0.2209, 0.6206, 0.7047], ["O", 0.1149, 0.4834, 0.6733], ["O", 0.7372, 0.549, 0.5792], ["O", 0.6108, 0.8627, 0.7749], ["O", 0.0284, 0.9345, 0.6778], ["O", 0.903, 0.026, 0.8796], ["O", 0.1272, 0.6175, 0.4739], ["O", 0.9602, 0.7943, 0.9472], ["O", 0.4963, 0.5566, 0.7822], ["O", 0.1487, 0.6392, 0.9715], ["O", 0.5918, 0.003, 0.8675], ["O", 0.0477, 0.3808, 0.8868], ["O", 0.9564, 0.7758, 0.8209], ["O", 0.3622, 0.7555, 0.7238], ["O", 0.434, 0.2632, 0.9477], ["O", 0.7906, 0.7612, 0.5079], ["Hf", 0.2713, 0.8821, 0.8714], ["O", 0.1299, 0.7268, 0.654], ["Hf", 0.8405, 0.408, 0.5549], ["O", 0.2845, 0.0346, 0.58], ["O", 0.8076, 0.9305, 0.5788], ["O", 0.9297, 0.2641, 0.8084], ["Hf", 0.6994, 0.9701, 0.7256], ["O", 0.6354, 0.6159, 0.4761], ["Hf", 0.3432, 0.4121, 0.5448], ["Hf", 0.3724, 0.888, 0.5459], ["Hf", 0.0359, 0.1507, 0.8971], ["O", 0.4375, 0.3639, 0.7282], ["O", 0.9703, 0.9594, 0.4965], ["O", 0.331, 0.0653, 0.6688], ["O", 0.3881, 0.1047, 0.766], ["Hf", 0.9298, 0.8463, 0.5439], ["Hf", 0.3288, 0.2034, 0.7147], ["O", 0.1571, 0.9163, 0.8081], ["O", 0.8959, 0.3588, 0.9854], ["Hf", 0.7272, 0.6232, 0.6473], ["O", 0.7951, 0.5643, 0.7084], ["O", 0.7807, 0.8166, 0.8715], ["O", 0.2493, 0.559, 0.7664], ["Hf", 0.8628, 0.4176, 0.9171], ["O", 0.1414, 0.1925, 0.8435], ["O", 0.421, 0.8434, 0.8992], ["O", 0.6875, 0.19, 0.8377], ["Hf", 0.7704, 0.7754, 0.8048], ["O", 0.9748, 0.5663, 0.9324], ["O", 0.8356, 0.8467, 0.743], ["Hf", 0.9678, 0.8533, 0.8852], ["O", 0.4392, 0.2792, 0.8348], ["O", 0.77, 0.298, 0.6049], ["O", 0.2676, 0.4403, 0.8507], ["O", 0.6595, 0.3883, 0.7903], ["Hf", 0.4413, 0.4156, 0.6448], ["O", 0.4072, 0.2903, 0.5856], ["Hf", 0.0075, 0.1074, 0.6983], ["O", 0.1401, 0.7368, 0.8779], ["O", 0.6627, 0.2357, 0.9369], ["Hf", 0.6017, 0.8355, 0.9012], ["O", 0.1321, 0.1248, 0.4711], ["Hf", 0.64, 0.4947, 0.7342], ["Hf", 0.3946, 0.3694, 0.8961], ["Hf", 0.7729, 0.2367, 0.7804], ["O", 0.0756, 0.555, 0.8321], ["O", 0.2277, 0.3024, 0.7716], ["O", 0.7971, 0.4896, 0.8627], ["Hf", 0.1365, 0.5443, 0.8972], ["O", 0.6306, 0.1084, 0.7616], ["O", 0.2753, 0.4707, 0.9376], ["Hf", 0.1799, 0.9429, 0.6282], ["O", 0.5994, 0.7305, 0.6139], ["O", 0.715, 0.9653, 0.9417], ["O", 0.6208, 0.4447, 0.6622], ["O", 0.501, 0.7679, 0.5369], ["Hf", 0.4691, 0.7381, 0.7835], ["O", 0.2778, 0.3035, 0.4996], ["Hf", 0.0729, 0.5925, 0.6072], ["O", 0.5201, 0.4812, 0.8846], ["Hf", 0.9407, 0.4526, 0.7023], ["O", 0.5691, 0.8994, 0.682], ["O", 0.0753, 0.8979, 0.5823], ["O", 0.9487, 0.4703, 0.5048], ["O", 0.3393, 0.8293, 0.6185], ["O", 0.7346, 0.5017, 0.9525], ["O", 0.3518, 0.0331, 0.8436], ["Hf", 0.4159, 0.1195, 0.6136], ["O", 0.5866, 0.6506, 0.6981], ["Hf", 0.0766, 0.3686, 0.8152], ["O", 0.4689, 0.5001, 0.5049], ["O", 0.7255, 0.6153, 0.7838], ["Hf", 0.7, 0.253, 0.66], ["O", 0.3788, 0.8766, 0.992], ["O", 0.1567, 0.114, 0.7332], ["O", 0.1221, 0.9767, 0.898], ["Hf", 0.4588, 0.7579, 0.6653], ["O", 0.4685, 0.5157, 0.5878], ["O", 0.7669, 0.3347, 0.717], ["Hf", 0.736, 0.1103, 0.8965], ["O", 0.9907, 0.6778, 0.5624], ["O", 0.7278, 0.066, 0.6623], ["Hf", 0.953, 0.7748, 0.6915], ["Hf", 0.1269, 0.7126, 0.8041], ["O", 0.5736, 0.093, 0.9946], ["O", 0.0626, 0.1882, 0.9611], ["Hf", 0.3597, 0.4194, 0.789], ["Hf", 0.2195, 0.0818, 0.7994], ["O", 0.5318, 0.9986, 0.5916], ["O", 0.5181, 0.2301, 0.6585], ["O", 0.8573, 0.0994, 0.7367], ["O", 0.2103, 0.4624, 0.5864], ["O", 0.8728, 0.2358, 0.9032], ["O", 0.1036, 0.1327, 0.6362], ["O", 0.9874, 0.4153, 0.5971], ["O", 0.9255, 0.6088, 0.6505], ["O", 0.2594, 0.7932, 0.5077], ["O", 0.0042, 0.4456, 0.759], ["O", 0.791, 0.7983, 0.6582], ["Hf", 0.1159, 0.3167, 0.6316], ["Hf", 0.6413, 0.5244, 0.8385], ["O", 0.6253, 0.1287, 0.4735], ["O", 0.321, 0.7575, 0.8185], ["O", 0.3642, 0.5748, 0.6657], ["O", 0.5699, 0.7473, 0.9585], ["O", 0.7629, 0.3019, 0.5087], ["O", 0.4381, 0.9972, 0.5008], ["Hf", 0.6773, 0.921, 0.6205], ["Hf", 0.5787, 0.6189, 0.5493], ["O", 0.5883, 0.7142, 0.843], ["O", 0.2828, 0.3124, 0.66], ["O", 0.0701, 0.7057, 0.7385]]}, "definitions": "The barrier for holes is the channel's valence edge less the insulator's, and that for electrons is the insulator's conduction edge less the channel's. By our own rule, the glass's valence edge passes over one filled level for every 20 anions, which in oxides usually puts it 0.2 to 0.7 eV under the highest, and with nitrogen can put it further. Its conduction edge passes over up to as many empty levels that are spread over fewer than ten atoms.", "run_times": ["r²SCAN and HSE06 on the channel's crystal in our DFT code (8 atoms): 120 s on 16 vCPUs (Intel Xeon).", "melt, quench and vibrations of the glass with PET-MAD, 6 runs (99 atoms): 858 to 1,550 s each on 4 vCPUs (AMD EPYC, Intel Xeon).", "r²SCAN relaxation of the glass in our DFT code, 6 runs (99 atoms): 121 to 575 s each on 16 vCPUs (AMD EPYC, Intel Xeon).", "levels of the glass in our DFT code, once with HSE06 and twice with dielectric-dependent PBE0, 6 runs (99 atoms): 457 to 883 s each on 16 vCPUs (AMD EPYC, Intel Xeon).", "melt and quench of the insulator on the channel with PET-MAD, 10 runs (218 atoms): 655 to 1,223 s each on 16 vCPUs (AMD EPYC, Intel Xeon).", "r²SCAN relaxation of the stack in our DFT code, 10 runs (218 atoms): 172 to 884 s each on 16 vCPUs (AMD EPYC, Intel Xeon)."]}